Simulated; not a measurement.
{"formula": "NaBaIF2", "space_group": "P4mm", "property": "orbital make-up of the electronic states", "method": {"name": "r²SCAN+rVV10, with Löwdin's projections of the states", "program": "our DFT code", "known_error": "In our tests on 61 crystals, our DFT code and VASP agreed within 0.05 eV on a centre and 1 point on a share nine times in ten, but another choice of orbitals often changes a share by 10 to 60% of itself, and typically moves a centre by 0.1 eV, or by 0.3 for an early metal's d and 0.7 for a metal's p."}, "notes": ["Our DFT code projects the states on free atoms' orbitals, made orthogonal by Löwdin's method, and our own script averages over energy, so counts and shares are approximate.", "A shell's centre is the mean energy of the middle 80% of its filled states, over all its element's atoms, and its marks are the means around their 10% and 90% points. Its count includes its share of the bonds, so a formally empty shell has one too.", "What a shell has below the lowest energy that is counted, as in the 2s bands of N, O and F, is left out, so its count can be short.", "Energies are from the valence-band top, and states are counted down to −12 eV, or −17 for Ba 5p. A shell may have gaps between its marks, so its centre is a mean and needn't be a level. Weight in a distant band can pull a mark far out, and the centre too.", "The shares of the highest filled and the lowest empty state are means over any states that are degenerate with them. Those within 0.3 eV can differ, since a flatter band nearby can outweigh that state.", "The empty d shell of Ba is projected on for the shares, and not for the counts.", "The d shell of Ba is wide enough to take in part of the neighbours' states, so its weight in the filled states can be too high.", "These states are calculated without spin–orbit coupling, which would split Ba 5p and I 5p.", "The remaining notes are on the crystal's structure and ground state.", "The gap of a halide in r²SCAN+rVV10 is typically 25 to 35% too narrow, by our tests.", "With spin–orbit coupling a gap in r²SCAN+rVV10 is usually too narrow, so it needn't be nearer the real one than the gap without."], "caution": "Some of these results are doubtful; see the notes after them.", "values": {"filled_shells": {"Ba 5p": {"electrons_per_atom": 5.9, "centre_eV": -10.57, "lower_mark_eV": -11.1, "upper_mark_eV": -9.5}, "I 5p": {"electrons_per_atom": 5.7, "centre_eV": -0.69, "lower_mark_eV": -1.2, "upper_mark_eV": -0.1}, "F 2p": {"electrons_per_atom": 5.8, "centre_eV": -2.75, "lower_mark_eV": -3.2, "upper_mark_eV": -2.4}}, "shares_within_0.3_eV_of_the_valence_band_top_percent": {"I 5p": 92, "Ba 5d": 5, "F 2p": 1, "the rest": 2}, "shares_within_0.3_eV_of_the_conduction_band_bottom_percent": {"Ba 5d": 8, "I 5p": 1, "F 2p": 1, "the rest": 90}, "shares_of_the_highest_filled_state_percent": {"I 5p": 94, "Ba 5d": 3, "F 2p": 2, "the rest": 1}, "shares_of_the_lowest_empty_state_percent": {"Ba 5d": 6, "the rest": 94}}, "structure": {"cell": {"a": 4.415, "c": 6.934}, "sites": [["Na", "1a", 0, 0, 0], ["Ba", "1b", 0.5, 0.5, 0.2897], ["I", "1a", 0, 0, 0.5547], ["F", "2c", 0.5, 0, 0.1023]], "relaxed_in": "r²SCAN+rVV10", "starting_structure": "a calculated one from the Alexandria database"}, "ground_state": {"method": "r²SCAN+rVV10", "program": "our DFT code", "energy_above_hull_meV_per_atom": 69, "magnetic_order": "none"}, "notes_on_the_results": {"notes": ["The highest energy at which Ba 5p holds most of the states is −10.07 eV, and the next band begins 6.35 eV above that.", "The rest of the states lies in shells that aren't named, such as most elements' outer s, or in no orbital, as between the atoms. At the conduction-band bottom it is so large that the named shells are a poor description. Most metals' empty p shells aren't projected on, so their neighbours' counts and shares take in part of that weight."]}, "run_times": {"this_property": ["Our DFT code, r²SCAN+rVV10 single point with density of states, 2 runs (5 atoms, 144 k-points, 1,352-point k-mesh for the density of states): 56 s each on 4 vCPUs (Intel Xeon).", "Of these, the runs added for the analysis of the shells (methods run: r²SCAN+rVV10) used 3.7 vCPU-minutes.", "Of these, the runs added for the analysis of the band edges (methods run: r²SCAN+rVV10) used 3.7 vCPU-minutes.", "A calculation may also rest on runs that weren't added for it."]}}